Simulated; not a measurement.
{"material": "amorphous SiO₂/largely crystalline HfO₂ with an oxide layer of Te, at 10.9×10¹⁴ cations/cm²", "family": "thinner and thicker dipole layers between amorphous silica and largely crystalline hafnia", "design": {"dopant": "Te", "codopant": null, "share": 50, "cations": 12}, "added_cations_1e14_per_cm2": {"Te": 10.88}, "method": "Learned potentials made this structure. NEP89 quenched the two films, and PET-MAD relaxed them, and then, with every mass set to 25 u, melted the middle of the stack at 5000 K, held it at 3200 K for 4.5 ps, cooled it to 1400 K in 9 ps and then to 100 K, and relaxed it. r²SCAN at 500 eV (PAW, Γ point, dipole correction) then relaxed it for up to 12 steps, towards 0.12 eV/Å. Atoms tagged 0 stayed where the potentials put them, and those tagged 2 moved as one body. The undoped stacks' and crystalline oxides' values were calculated beforehand in the DFT code, with the same PAW files. A threshold shift is the vacuum step of a blank, which is the same stack with a layer of HfO₂, less this stack's. The blank's layer has as many cations as this one. What HSE06 adds to the blank is taken from a blank with eight. No cell was tested for whether bonds still join the silica to the hafnia.", "check_against_measurements": "At this dose the method failed its check. With La, Al and Y, mean shifts from the blank were 0.37 V off, where predicting no shift gives 0.29, though the three came out in the measured order. From the stack with no layer, which wasn't the check's zero, they were 0.20 V off. The measured values were interpolated or scaled from other doses, and the other elements and quantities are unchecked at this one. No measured shift was compared for Te.", "limits": "There is no silicon channel, gate metal or fixed charge, and the layer was put at the interface by hand. The potentials have no explicit long-range electrostatics. PET-MAD's energies favour large dipoles more than r²SCAN's do, so it probably exaggerates differences between layers. The slab's free faces can set its gap. The melt's height is fixed by an assumed volume for each oxide, which the added thickness mostly repeats.", "note": "This is one small glass. Its step scatters from glass to glass by 0.6 to 1.2 V, depending on the layer, so only the mean of many is a prediction. A state's shares are as the DFT code divides it among the atoms, and another division would give other shares.", "zero_of_the_shifts": "The blank only adds HfO₂ to HfO₂, which should shift nothing, yet its vacuum step lies 0.41 ± 0.05 V from that of the stack with no layer, for an unknown cause. So the zero of these shifts is unsure by about that much, and those from the blank were mostly more negative than the measured ones.", "threshold_shift_of_all_cells_V": {"mean": -0.941, "standard_error": 0.08, "cells": 128, "mean_from_the_stack_with_no_layer": -0.531}, "r2SCAN": {"vacuum_step_hafnia_less_silica_eV": -0.752, "slab_gap_eV": 2.857, "highest_filled_state_shares": {"O": 0.75, "Si": 0.02, "Hf": 0.01, "Te": 0.23}, "lowest_empty_state_shares": {"O": 0.44, "Si": 0.03, "Hf": 0.0, "Te": 0.54}, "threshold_shift_V": -1.04, "largest_force_left_eV_per_angstrom": 0.066, "dopants": {"Te": {"effective_coordination_number": 3.48, "oxygen_bond_angstrom": 1.941, "share_of_its_oxygens_on_Si": 0.39, "share_of_its_oxygens_on_Hf": 0.36}}, "Si_O_Si_bridges": 41, "oxygens_on_one_Si": 14, "O_O_bonds": 0}, "structure_from_the_learned_potentials": {"cell_angstrom": [10.5, 10.5, 32.0], "elements": "O O O O O O Si Si Si O O O Si O Si Si Si Si O O O O O Si O O O Si O O Si O O O Si O O O Si O O Si O O O O O Si Si O Si O O O O O Si O O Si O Si O Si Si Si O O Si O O O O Hf Hf O Hf Hf O O Hf O O O Hf O O O O O O O Hf O Hf O O O O O Hf Hf O O O Hf Hf Hf O Hf O Hf O O O Hf O Hf O O O O O Hf O O O O O Hf O O Hf O Hf O O O Hf O O Hf Hf O Te O Te O O Te O O Te O Te O O O O O Te O O O O O O Te O O Te O Te O O Te O O Te Te", "tags": "110011000000110100011000011101011011011011000001000010111000010101010111122221121222212121222121212221222112111121121212212111122212111111112212111111111111111111111111111111111111", "positions_angstrom": [[2.848, 5.797, 10.895], [9.834, 3.193, 9.961], [2.245, 6.961, 6.11], [9.739, 0.756, 5.323], [0.361, 9.57, 12.559], [6.682, 9.962, 10.602], [4.377, 3.445, 6.891], [8.325, 4.834, 6.672], [2.793, 5.748, 7.038], [3.972, 4.904, 6.259], [1.731, 2.239, 8.962], [9.006, 8.667, 5.651], [1.137, 8.995, 13.872], [9.194, 1.076, 14.811], [6.05, 4.673, 8.9], [7.647, 9.967, 11.918], [5.438, 9.182, 6.728], [8.047, 7.608, 6.448], [8.058, 1.578, 7.094], [1.599, 3.603, 11.244], [10.223, 4.071, 14.407], [2.16, 9.079, 7.861], [0.265, 2.458, 6.9], [9.608, 6.411, 8.683], [4.755, 3.789, 8.452], [7.239, 4.093, 9.929], [8.722, 6.217, 13.765], [0.004, 10.32, 11.204], [3.973, 8.956, 6.052], [0.316, 1.469, 21.077], [6.451, 1.424, 6.972], [8.952, 0.138, 11.192], [4.563, 4.032, 15.095], [10.213, 9.863, 7.53], [8.754, 4.318, 10.506], [8.808, 4.248, 12.138], [1.187, 9.284, 5.453], [5.384, 5.911, 9.742], [3.596, 3.442, 13.85], [9.506, 5.06, 7.784], [9.298, 5.84, 10.155], [1.928, 5.01, 11.957], [5.422, 9.258, 8.371], [1.712, 4.614, 7.51], [3.032, 2.526, 6.778], [6.487, 8.022, 6.321], [5.645, 2.652, 6.26], [3.87, 6.523, 9.872], [9.346, 2.083, 6.234], [3.34, 6.514, 8.351], [2.411, 8.58, 6.325], [6.914, 4.845, 7.519], [4.477, 9.413, 15.244], [8.411, 7.38, 8.057], [0.57, 9.427, 9.994], [0.528, 5.7, 12.405], [0.824, 2.591, 10.281], [0.404, 7.352, 8.454], [8.251, 6.157, 5.735], [1.647, 2.975, 7.532], [6.047, 0.08, 6.168], [9.756, 5.068, 13.233], [5.942, 1.275, 8.505], [7.584, 1.036, 14.611], [10.173, 9.781, 5.91], [5.628, 10.453, 9.463], [8.738, 3.546, 5.75], [4.304, 0.196, 10.378], [0.667, 8.96, 8.474], [2.274, 6.491, 19.021], [0.779, 1.232, 11.148], [1.347, 10.399, 14.755], [2.513, 8.329, 13.325], [2.054, 4.538, 25.144], [9.051, 4.532, 25.15], [0.302, 0.397, 24.853], [0.308, 7.122, 26.246], [7.358, 8.072, 22.568], [5.545, 9.556, 22.907], [7.305, 5.647, 24.866], [9.139, 0.286, 21.328], [7.305, 0.398, 24.859], [5.557, 5.978, 26.677], [0.287, 3.118, 24.662], [3.804, 1.869, 26.245], [7.432, 6.834, 20.951], [2.052, 0.729, 26.663], [0.046, 7.929, 18.112], [5.551, 3.166, 26.63], [2.136, 9.485, 22.977], [2.062, 8.422, 26.609], [3.821, 8.371, 24.657], [0.299, 1.87, 26.245], [2.718, 2.139, 14.113], [3.812, 7.124, 26.245], [3.518, 9.079, 20.758], [9.058, 8.419, 26.623], [3.716, 6.464, 21.055], [2.058, 5.982, 26.669], [2.046, 3.168, 26.612], [5.558, 9.783, 25.141], [0.272, 8.082, 22.561], [9.054, 0.724, 26.67], [3.807, 0.398, 24.851], [5.562, 8.42, 26.62], [7.318, 2.976, 22.54], [3.687, 7.979, 22.537], [5.557, 4.533, 25.153], [2.207, 4.271, 22.782], [3.82, 2.928, 22.571], [9.04, 1.783, 22.773], [5.726, 5.685, 21.04], [5.549, 0.723, 26.668], [9.222, 0.055, 19.248], [1.961, 6.924, 22.732], [7.302, 1.87, 26.252], [5.505, 1.68, 22.664], [9.053, 9.783, 25.143], [0.306, 9.473, 21.136], [9.06, 5.976, 26.674], [3.812, 3.119, 24.664], [6.828, 2.448, 14.817], [3.809, 5.646, 24.86], [3.983, 7.838, 19.148], [1.714, 0.448, 19.092], [5.51, 4.248, 23.003], [6.557, 7.546, 14.927], [9.045, 3.167, 26.628], [7.3, 3.116, 24.667], [2.056, 9.787, 25.137], [9.045, 9.509, 23.008], [0.304, 5.644, 24.86], [1.789, 5.576, 21.037], [3.522, 1.621, 20.697], [0.32, 2.859, 22.545], [8.982, 4.282, 23.033], [7.351, 9.495, 21.085], [5.565, 7.028, 22.645], [1.941, 0.228, 21.251], [2.166, 3.898, 19.708], [0.302, 8.369, 24.66], [7.31, 7.123, 26.252], [9.028, 5.531, 21.28], [7.311, 8.368, 24.662], [8.519, 7.945, 14.516], [0.188, 7.967, 14.655], [5.204, 10.395, 16.613], [7.327, 1.474, 21.005], [8.048, 8.538, 12.588], [0.112, 0.53, 18.089], [8.996, 5.627, 19.033], [2.712, 4.688, 13.327], [3.642, 2.928, 19.303], [8.699, 6.684, 16.413], [6.156, 4.189, 13.935], [0.892, 4.793, 17.224], [7.335, 4.298, 21.032], [5.068, 8.712, 12.682], [0.155, 4.263, 21.137], [2.863, 8.337, 17.489], [5.832, 0.244, 21.312], [2.143, 1.698, 22.768], [5.418, 6.504, 19.203], [7.168, 0.448, 13.135], [3.846, 8.065, 10.39], [4.909, 3.189, 12.826], [0.838, 2.292, 15.998], [3.542, 9.407, 11.698], [4.637, 3.825, 20.667], [5.343, 9.19, 18.071], [4.805, 7.46, 14.213], [9.062, 6.946, 22.84], [1.53, 6.963, 17.299], [10.206, 2.43, 18.27], [7.017, 0.014, 15.84], [10.063, 3.654, 16.683], [5.355, 5.911, 13.137], [0.198, 6.779, 20.925], [0.687, 1.644, 14.214], [8.665, 7.253, 18.204]]}, "structure_after_r2SCAN": {"cell_angstrom": [10.5, 10.5, 32.0], "elements": "O O O O O O Si Si Si O O O Si O Si Si Si Si O O O O O Si O O O Si O O Si O O O Si O O O Si O O Si O O O O O Si Si O Si O O O O O Si O O Si O Si O Si Si Si O O Si O O O O Hf Hf O Hf Hf O O Hf O O O Hf O O O O O O O Hf O Hf O O O O O Hf Hf O O O Hf Hf Hf O Hf O Hf O O O Hf O Hf O O O O O Hf O O O O O Hf O O Hf O Hf O O O Hf O O Hf Hf O Te O Te O O Te O O Te O Te O O O O O Te O O O O O O Te O O Te O Te O O Te O O Te Te", "tags": "110011000000110100011000011101011011011011000001000010111000010101010111122221121222212121222121212221222112111121121212212111122212111111112212111111111111111111111111111111111111", "positions_angstrom": [[2.929, 5.784, 10.875], [9.84, 3.196, 9.966], [2.245, 6.961, 6.11], [9.739, 0.756, 5.323], [0.363, 9.585, 12.541], [6.701, 10.042, 10.553], [4.377, 3.445, 6.891], [8.325, 4.834, 6.672], [2.793, 5.748, 7.038], [3.972, 4.904, 6.259], [1.731, 2.239, 8.962], [9.006, 8.667, 5.651], [1.211, 9.117, 13.855], [9.368, 1.31, 14.625], [6.05, 4.673, 8.9], [7.694, 10.079, 11.829], [5.438, 9.182, 6.728], [8.047, 7.608, 6.448], [8.058, 1.578, 7.094], [1.608, 3.633, 11.235], [10.299, 4.284, 14.305], [2.16, 9.079, 7.861], [0.265, 2.458, 6.9], [9.608, 6.411, 8.683], [4.755, 3.789, 8.452], [7.239, 4.084, 9.924], [8.796, 6.429, 13.571], [0.046, 10.337, 11.177], [3.973, 8.956, 6.052], [0.554, 1.828, 20.631], [6.451, 1.424, 6.972], [9.008, 0.177, 11.063], [4.659, 4.114, 15.038], [10.213, 9.863, 7.53], [8.754, 4.323, 10.494], [8.83, 4.315, 12.121], [1.187, 9.284, 5.453], [5.418, 5.941, 9.71], [3.721, 3.545, 13.766], [9.506, 5.06, 7.784], [9.284, 5.847, 10.144], [1.966, 5.048, 11.923], [5.422, 9.258, 8.371], [1.712, 4.614, 7.51], [3.032, 2.526, 6.778], [6.487, 8.022, 6.321], [5.645, 2.652, 6.26], [3.907, 6.549, 9.855], [9.346, 2.083, 6.234], [3.34, 6.514, 8.351], [2.411, 8.58, 6.325], [6.914, 4.845, 7.519], [4.698, 9.813, 14.907], [8.411, 7.38, 8.057], [0.627, 9.426, 9.991], [0.583, 5.81, 12.28], [0.837, 2.608, 10.285], [0.404, 7.352, 8.454], [8.251, 6.157, 5.735], [1.647, 2.975, 7.532], [6.047, 0.08, 6.168], [9.795, 5.233, 13.12], [5.942, 1.275, 8.505], [7.76, 1.279, 14.441], [10.173, 9.781, 5.91], [5.624, 10.469, 9.441], [8.738, 3.546, 5.75], [4.296, 0.238, 10.334], [0.667, 8.96, 8.474], [2.469, 6.783, 18.604], [0.834, 1.241, 11.138], [1.442, 10.577, 14.633], [2.584, 8.439, 13.31], [2.286, 4.936, 24.684], [9.283, 4.93, 24.69], [0.534, 0.795, 24.393], [0.54, 7.52, 25.786], [7.581, 8.457, 22.115], [5.768, 9.952, 22.439], [7.538, 6.045, 24.406], [9.373, 0.659, 20.889], [7.538, 0.796, 24.399], [5.789, 6.376, 26.217], [0.519, 3.517, 24.202], [4.036, 2.267, 25.785], [7.667, 7.213, 20.493], [2.284, 1.127, 26.202], [0.241, 8.137, 17.652], [5.783, 3.564, 26.17], [2.38, 9.867, 22.525], [2.295, 8.82, 26.149], [4.053, 8.769, 24.197], [0.531, 2.268, 25.784], [2.917, 2.186, 13.969], [4.044, 7.522, 25.785], [3.738, 9.426, 20.306], [9.29, 8.817, 26.162], [3.946, 6.824, 20.621], [2.29, 6.38, 26.208], [2.278, 3.566, 26.152], [5.79, 10.182, 24.681], [0.493, 8.456, 22.118], [9.286, 1.122, 26.21], [4.039, 0.796, 24.391], [5.794, 8.818, 26.16], [7.541, 3.342, 22.089], [3.912, 8.354, 22.095], [5.789, 4.931, 24.693], [2.448, 4.655, 22.341], [4.045, 3.32, 22.113], [9.275, 2.169, 22.323], [5.959, 6.055, 20.592], [5.781, 1.122, 26.208], [9.432, 0.283, 18.837], [2.179, 7.303, 22.283], [7.534, 2.268, 25.792], [5.726, 2.053, 22.193], [9.285, 10.181, 24.683], [0.547, 9.842, 20.702], [9.293, 6.374, 26.214], [4.044, 3.517, 24.204], [7.014, 2.702, 14.614], [4.042, 6.044, 24.4], [4.157, 8.139, 18.724], [1.933, 0.725, 18.655], [5.731, 4.634, 22.538], [6.654, 7.775, 14.81], [9.277, 3.565, 26.168], [7.532, 3.515, 24.207], [2.288, 10.186, 24.677], [9.27, 9.894, 22.552], [0.536, 6.042, 24.4], [2.0, 5.957, 20.597], [3.758, 1.986, 20.2], [0.567, 3.219, 22.095], [9.199, 4.658, 22.59], [7.573, 9.876, 20.638], [5.797, 7.418, 22.185], [2.177, 0.589, 20.79], [2.398, 4.221, 19.364], [0.534, 8.767, 24.2], [7.542, 7.522, 25.792], [9.252, 5.893, 20.883], [7.544, 8.766, 24.202], [8.564, 8.114, 14.393], [0.34, 8.106, 14.724], [5.35, 10.749, 16.335], [7.563, 1.847, 20.555], [8.024, 8.643, 12.478], [0.313, 0.792, 17.702], [9.198, 5.916, 18.66], [2.722, 4.734, 13.309], [3.871, 3.319, 18.854], [8.734, 6.872, 16.144], [6.218, 4.434, 13.884], [1.008, 5.056, 16.962], [7.56, 4.668, 20.599], [5.081, 8.82, 12.542], [0.383, 4.639, 20.717], [3.027, 8.602, 17.044], [6.067, 0.623, 20.841], [2.394, 2.077, 22.303], [5.614, 6.82, 18.74], [7.302, 0.633, 13.008], [3.828, 8.092, 10.346], [5.033, 3.447, 12.717], [1.012, 2.572, 15.79], [3.528, 9.456, 11.616], [4.906, 4.184, 20.182], [5.506, 9.5, 17.716], [4.864, 7.734, 14.185], [9.276, 7.33, 22.42], [1.731, 7.189, 16.857], [10.36, 2.648, 17.996], [7.186, 0.308, 15.694], [10.177, 3.915, 16.469], [5.287, 6.137, 13.158], [0.4, 7.156, 20.485], [0.863, 1.821, 14.063], [8.873, 7.551, 17.891]]}, "run_times": ["melt and quench of 2 cells with the learned potential PET-MAD, 64 runs (180 atoms): 2,871 to 10,060 s each on 4 vCPUs (AMD EPYC, Intel Xeon).", "r²SCAN relaxation, 128 runs (180 atoms): 181 to 1,734 s each on 16 vCPUs (AMD EPYC, Intel Xeon).", "HSE06 single point, 4 runs (180 atoms): 1,315 to 2,470 s each on 16 vCPUs (Intel Xeon)."]}